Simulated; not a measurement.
{"formula": "Ba2TeS", "space_group": "R-3m", "property": "band gap", "method": {"name": "HSE06, without phonons or spin–orbit coupling, but for the values that name the coupling", "program": "dft", "known_error": "In our tests on 150 semiconductors to which it gave 1 to 4 eV, HSE06 missed the measured gap by 0.3 eV on average, and was up to about 1 eV too narrow in ionic ones."}, "notes": ["The change that spin–orbit coupling makes to the gap is from HSE06 made self-consistent with it.", "In our tests on 16 gaps under 4 eV, HSE06 with the coupling was 0.2 eV narrower than measured on average, and it can be 1 eV narrower in an ionic crystal.", "Coordinates of k are in the reciprocal axes of the conventional cell."], "structure": {"cell": {"a": 4.724, "c": 23.318}, "sites": [["Ba", "6c", 0, 0, 0.2423], ["Te", "3a", 0, 0, 0], ["S", "3b", 0, 0, 0.5]], "relaxed_in": "r²SCAN+rVV10", "starting_structure": "a calculated one from the Alexandria database"}, "values": {"band_gap_eV": 2.33, "gap_type": "indirect", "valence_top_at": "Γ", "conduction_bottom_at": "zone-boundary point k = (0, 0.5, 1)", "least_direct_gap_eV": 2.69, "least_direct_gap_at": "zone-boundary point k = (0, 0.5, 1)", "band_gap_with_spin_orbit_eV": 2.08, "least_direct_gap_with_spin_orbit_eV": 2.55}, "ground_state": {"method": "r²SCAN+rVV10", "program": "dft", "energy_above_hull_meV_per_atom": 31, "band_gap_eV": 1.88, "band_gap_with_spin_orbit_eV": 1.65, "magnetic_order": "none"}, "run_times": {"this_property": ["HSE06 single point with band energies (4 atoms, 64 k-points, bands at 1 k-point): 11 s on 16 vCPUs (AMD EPYC).", "HSE06 single point (4 atoms, 36 k-points): 6 s on 16 vCPUs (AMD EPYC).", "HSE06+SOC single point (4 atoms, 36 k-points): 22 s on 16 vCPUs (AMD EPYC).", "Together these used 10 vCPU-minutes."]}}